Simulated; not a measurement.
{"formula": "K3LuP2", "space_group": "Ibam", "property": "band gap", "method": {"name": "HSE06, without phonons or spin–orbit coupling, but for the values that name the coupling", "program": "dft", "known_error": "In our tests on 150 semiconductors to which it gave 1 to 4 eV, HSE06 missed the measured gap by 0.3 eV on average, and was up to about 1 eV too narrow in ionic ones."}, "values": {"band_gap_eV": 1.78, "gap_type": "direct", "valence_top_at": "Γ", "conduction_bottom_at": "Γ", "least_direct_gap_eV": 1.78, "band_gap_with_spin_orbit_eV": 1.77}, "structure": {"cell": {"a": 7.707, "b": 14.778, "c": 6.886}, "sites": [["K", "4a", 0, 0, 0.25], ["K", "8j", 0.2102, 0.3088, 0], ["Lu", "4b", 0.5, 0, 0.25], ["P", "8j", 0.1907, 0.5972, 0]], "relaxed_in": "r²SCAN+rVV10", "starting_structure": "a calculated one from the Open Quantum Materials Database"}, "ground_state": {"method": "r²SCAN+rVV10", "program": "dft", "energy_above_hull_meV_per_atom": 21, "band_gap_eV": 1.46, "magnetic_order": "none"}, "notes_on_the_results": {"notes": ["The gap with spin–orbit coupling is HSE06's, less the 0.01 eV that the coupling takes from the gap in r²SCAN on this structure."]}, "run_times": {"this_property": ["HSE06 single point with band energies (12 atoms, 48 k-points, bands at 1 k-point): 29 s on 16 vCPUs (Intel Xeon).", "r²SCAN single point, 2 runs (12 atoms): 16 s (32 k-points) and 24 s (96 k-points) on 4 vCPUs (Intel Xeon).", "r²SCAN single point with band energies, 2 runs (12 atoms, 32 k-points): 9 s (bands at 4 k-points) and 21 s (bands at 30 k-points) on 4 vCPUs (Intel Xeon).", "r²SCAN+SOC single point with band energies (12 atoms, 32 k-points, with a search for the band edges over many further k-points): 16 s on 16 vCPUs (Intel Xeon).", "Together these used 17 vCPU-minutes.", "Of these, the runs added for a study of the band edges with spin–orbit coupling (methods run: r²SCAN, r²SCAN+SOC) used 8.9 vCPU-minutes.", "A calculation may also rest on runs that weren't added for it."]}}